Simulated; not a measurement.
{"formula": "Cd2GeSiP4", "space_group": "I-4", "property": "point defect", "of": {"defect": "P vacancy"}, "method": {"name": "HSE06 supercell at one k-point, with the atoms held where r²SCAN left them after a search in PBEsol, and corrected for its size", "program": "VASP 6.6.1, with our DFT code for the band gap and the permittivities, and pydefect 0.10.1 for the correction", "known_error": "Seven anion vacancies' levels were 0.5 eV from measured ones on average."}, "notes": ["Charges from +3 to −3 were calculated, in a supercell of 48 atoms whose images lie 10.5 Å apart. There, at one mean-value k-point, away from Γ, VASP relaxed 20 defect structures with PBEsol, and then, with r²SCAN, the best at each charge that the defect held. A relaxation stops, often at its first step in the second functional, once it is predicted to gain under 4 meV more in the first or 8 meV in the second, and that gain is counted. One that runs out of steps may have up to 50 meV left. The size correction (after Kumagai and Oba) uses a static permittivity of 12.5 to 12.8 by axis.", "Only the nearest neighbours are listed, so longer bonds may be left out.", "The remaining notes are on the crystal's structure and ground state.", "The gap in r²SCAN is typically 20 to 30% too narrow, by our tests."], "caution": "Some of these results are doubtful; see the notes after them.", "structure": {"cell": {"a": 5.728, "c": 10.65}, "sites": [["Cd", "2a", 0, 0, 0], ["Cd", "2c", 0, 0.5, 0.25], ["Ge", "2b", 0, 0, 0.5], ["Si", "2d", 0, 0.5, 0.75], ["P", "8g", 0.2101, 0.2561, 0.628]], "relaxed_in": "r²SCAN", "starting_structure": "a calculated one from the Open Quantum Materials Database"}, "values": {"host_band_gap_eV": 2.08, "stable_charges": [3, 1, 0, -1, -2], "further_charges_may_be_stable": true, "transition_levels": [{"charges": "+3/+1", "above_valence_band_eV": 0.05, "below_conduction_band_eV": 2.03}, {"charges": "+1/0", "above_valence_band_eV": 0.86, "below_conduction_band_eV": 1.22}, {"charges": "0/-1", "above_valence_band_eV": 0.92, "below_conduction_band_eV": 1.16}, {"charges": "-1/-2", "above_valence_band_eV": 2.01, "below_conduction_band_eV": 0.07}]}, "ground_state": {"method": "r²SCAN", "program": "our DFT code", "energy_above_hull_meV_per_atom": 0, "magnetic_order": "none"}, "notes_on_the_results": {"notes": ["VASP then ran HSE06 on seven of the defect's structures and on the perfect cell, with the atoms held. Those are the states that were stable in r²SCAN or might become so, and the hybrid hasn't tested any other charge. The valence-band top is the perfect cell's highest level, moved by r²SCAN's step from its k-point to the true top, and the gap of 2.1 eV is HSE06's by our DFT code.", "As the Fermi level rises through the gap, the defect's charge goes from +3 to +1, then 0, then −1, then −2. (+3/+1) lies 0.05 eV above the valence-band top and 2.03 eV below the conduction-band bottom. It takes more than one electron at once, but there the charge +2 lies 0.02 eV higher, so near that a negative U isn't shown. (+1/0) lies 0.86 eV above the valence-band top and 1.22 eV below the conduction-band bottom. (0/−1) lies 0.92 eV above the valence-band top and 1.16 eV below the conduction-band bottom. (−1/−2) lies 2.01 eV above the valence-band top and 0.07 eV below the conduction-band bottom.", "Counting from the valence-band top, the study from r²SCAN's energies, in the same gap, has (+1/0) at 0.81 eV; (0/−1) at 0.87 eV; (−1/−2) at 1.90 eV.", "At a charge of +3, its nearest Si (at first 2.26 Å away) moves about 0.55 Å outwards, its nearest Ge (at first 2.34 Å away) moves about 0.55 Å outwards, and its 2 nearest Cd (at first 2.57 Å away) move about 0.4 Å outwards. At a charge of +1, its nearest Si (at first 2.26 Å away) moves about 0.4 Å outwards, its nearest Ge (at first 2.34 Å away) moves about 0.35 Å inwards, and its 2 nearest Cd (at first 2.57 Å away) move about 0.25 Å outwards. At a charge of 0, with one unpaired electron and 35% of the atoms' spin on one Si, its nearest Si (at first 2.26 Å away) moves by under 0.05 Å on average, its nearest Ge (at first 2.34 Å away) moves about 0.35 Å inwards, and its 2 nearest Cd (at first 2.57 Å away) move about 0.2 Å outwards. At a charge of −1, one Cd atom nearby moves 1.3 Å towards the site, and then has 1 Si at 2.71 Å, 2 P at 2.77 Å, 1 Ge at 2.94 Å and 2 Cd at 3.58 Å. At a charge of −2, with one unpaired electron and 36% of the atoms' spin on two Cd, one Cd atom nearby moves 1.3 Å towards the site, and then has 1 Si at 2.71 Å, 2 P at 2.78 to 2.92 Å, 1 Cd at 2.93 Å and 1 Ge at 2.94 Å.", "That near the valence-band top, and at so high a charge, (+3/+1) may not lie in the gap at all, given the error of the correction for the cell's size. That near the conduction-band bottom, and at so high a charge, (−1/−2) may not lie in the gap at all, given the error of the correction for the cell's size.", "The charge 0 is stable by only 0.03 eV, which is within this method's error, so it may not be stable at all."]}, "run_times": {"this_property": ["Our DFT code, r²SCAN single point (8 atoms, 4×4×4 k-mesh): 10 s on 4 vCPUs (AMD EPYC).", "Our DFT code, HSE06 single point with band energies (8 atoms, 4×4×4 k-mesh, bands at 1 k-point): 28 s on 16 vCPUs (AMD EPYC).", "Our DFT code, r²SCAN single point with band energies (8 atoms, 5×5×5 k-mesh, bands at 4 k-points): 7 s on 4 vCPUs (AMD EPYC).", "Our DFT code, r²SCAN DFPT Γ-point phonons, permittivity and Born charges with their ground state (8 atoms, 5×5×5 k-mesh, further k-points of its own for the field's response): 30 s on 16 vCPUs (AMD EPYC).", "pydefect, finite-size charge corrections, 29 runs: 2 to 3 s each on 4 vCPUs, summing to 62 s.", "Its runs, timed or not, include those on the perfect crystal, and the semilocal search for the defect's structures."]}}